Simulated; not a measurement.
{"formula": "AgPbInF6", "space_group": "P4_2nm", "property": "Bader charges", "method": {"name": "r²SCAN, with Bader's analysis of the density", "program": "our DFT code", "known_error": "In our tests on over 100 crystals, our DFT code's and VASP's mean charges of an element differed by 0.01 e in the median, and by about 0.3 e at most, in perchlorates, where our DFT code's match a calculation with all the electrons."}, "notes": ["A Bader charge is not an oxidation state: in a salt it's usually smaller, and in an alloy it also counts how the atoms share the space.", "Our own script averages the atoms' charges, and gives any maximum of the density on a bond between two like atoms of a non-metal or metalloid to those atoms.", "The values leave out spin–orbit coupling.", "The remaining notes are on the crystal's structure and ground state.", "r²SCAN puts Cu's and Ag's filled d levels too high, so such a compound's gap is typically 1 to 2 eV too narrow, and can close.", "With spin–orbit coupling a gap in r²SCAN is usually too narrow, so it needn't be nearer the real one than the gap without."], "values": {"mean_charges_e": {"Ag": 0.81, "Pb": 1.65, "In": 2.19, "F": -0.77}, "mean_basin_volumes_Å3": {"Ag": 21.1, "Pb": 22.7, "In": 11.4, "F": 16.5}}, "structure": {"cell": {"a": 5.33, "c": 10.932}, "sites": [["Ag", "2a", 0, 0, 0], ["Pb", "2a", 0, 0, 0.3293], ["In", "2a", 0, 0, 0.6649], ["F", "4c", 0.1841, 0.1841, 0.5225], ["F", "4c", 0.1823, 0.1823, 0.8085], ["F", "4c", 0.2227, 0.2227, 0.1697]], "relaxed_in": "r²SCAN", "starting_structure": "a calculated one from the Alexandria database"}, "ground_state": {"method": "r²SCAN", "program": "our DFT code", "energy_above_hull_meV_per_atom": 48, "magnetic_order": "none"}, "run_times": {"this_property": ["Our DFT code, r²SCAN single point with Bader charges (18 atoms, 128 k-points): 18 s on 4 vCPUs (AMD EPYC)."]}}